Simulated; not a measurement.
{"formula": "IrI3", "space_group": "R-3", "property": "effective masses", "method": {"name": "r²SCAN+rVV10 without spin–orbit coupling or phonons, as the bare bands' conductivity masses, averaged over each edge's carriers at 300 K", "program": "The DFT code and BoltzTraP2 26.3.1", "known_error": "In our tests against HSE06 with spin–orbit coupling, r²SCAN's mean masses were 8% off for the electrons of 12 semiconductors and 13% off for the holes of nine, which were mostly too light."}, "notes": ["A carrier's mass is the harmonic mean over directions.", "The distance to the next band is the least at one k-point, among the states within 0.1 eV of the edge.", "Spin–orbit coupling on its heavy atoms can change the masses markedly.", "Coordinates of k are in the reciprocal axes of the conventional cell.", "The remaining notes are on the crystal's structure and ground state.", "In our tests on compounds of Rh, Ir, Pd, Pt or Au with oxygen or a halogen, the gap in r²SCAN+rVV10 was typically 30 to 50% narrower than HSE06's, which may itself be too wide."], "structure": {"cell": {"a": 6.827, "c": 19.474}, "sites": [["Ir", "6c", 0, 0, 0.166], ["I", "18f", 0.0023, 0.353, 0.4232]], "relaxed_in": "r²SCAN+rVV10", "starting_structure": "a calculated one from the Alexandria database"}, "values": {"electron_mass_mₑ": 2.0, "electron_masses_by_direction_mₑ": {"in the ab plane": 2.7, "along c": 1.3}, "electron_density_of_states_mass_mₑ": 7.9, "effective_density_of_conduction_states_at_300_K_per_cm3": 5.5e+20, "conduction_bottom_at": "near k = (0, 0.33, 1.33)", "distance_to_the_next_conduction_band_eV": 0.0, "hole_mass_mₑ": 1.5, "hole_masses_by_direction_mₑ": {"in the ab plane": 1.1, "along c": 4.0}, "hole_density_of_states_mass_mₑ": 4.6, "effective_density_of_valence_states_at_300_K_per_cm3": 2.5e+20, "valence_top_at": "zone-boundary point k = (0.5, 0, 0.5)", "distance_to_the_next_valence_band_eV": 0.11}, "ground_state": {"method": "r²SCAN+rVV10", "program": "dft", "energy_above_hull_meV_per_atom": 0, "magnetic_order": "none"}, "run_times": {"this_property": ["r²SCAN+rVV10 single point with band energies, 3 runs (8 atoms, 50 k-points): from 10 s (bands at 1 k-point) to 24 s (bands at 55 k-points) on 4 vCPUs (Intel Xeon), summing to 54 s.", "r²SCAN+rVV10 single point with band energies, 4 runs (8 atoms, 50 k-points): from 13 s (bands at 268 k-points) to 30 s (bands at 280 k-points) on 16 vCPUs (Intel Xeon), summing to 90 s.", "BoltzTraP2, band interpolation and Boltzmann transport (8 atoms, 7 bands, 603 irreducible k-points): 28 s on 4 vCPUs (AMD EPYC).", "Together these used 29 vCPU-minutes."]}}